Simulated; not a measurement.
{"formula": "MgCdSe2", "space_group": "P3m1", "property": "dielectric response", "method": {"name": "r²SCAN perturbation theory for the field, and r²SCAN+rVV10 finite displacements for the vibrations, at 0 K", "program": "dft", "known_error": "In our tests against measurements, in r²SCAN, electronic permittivities of main-group and closed-shell compounds were typically 4% too high (65 crystals), and static ones under 20 were 4% off (85, mostly measured at room temperature)."}, "notes": ["The indices and the reflectance, at normal incidence, hold well below the gap and above the vibrations, and the polarisability is by Clausius and Mossotti's relation. A single permittivity is a mean over directions, and the single index and the reflectance follow from the mean electronic permittivity. The principal indices are listed lowest first, and the birefringence is their spread.", "Tensors have x along a and y in the plane of a and b, and a Born tensor is that of the atom at its site's listed position, with a row for each direction of the field. An element's sites are numbered in the structure's order.", "The listed frequencies are harmonic, at Γ and transverse, with each degenerate set given once. Stability away from Γ wasn't calculated.", "The static permittivity is for a cell that keeps its shape, so it leaves out any part from a piezoelectric strain.", "The remaining notes are on the crystal's structure and ground state.", "The gap in r²SCAN+rVV10 is typically 20 to 30% too narrow, by our tests."], "values": {"static_permittivity": 7.96, "electronic_permittivity": 5.16, "ionic_permittivity": 2.8, "refractive_index": 2.27, "principal_refractive_indices": [2.271, 2.271, 2.273], "birefringence": 0.003, "reflectance_below_the_gap": 0.151, "electronic_polarisability_Å3_per_formula_unit": 15.1, "static_permittivity_tensor": [[7.85, 0, 0], [0, 7.85, 0], [0, 0, 8.17]], "electronic_permittivity_tensor": [[5.16, 0, 0], [0, 5.16, 0], [0, 0, 5.17]], "born_charges_e": [{"site": "Mg", "mean": 1.94, "tensor": [[1.85, 0, 0], [0, 1.85, 0], [0, 0, 2.12]]}, {"site": "Cd", "mean": 2.13, "tensor": [[2.17, 0, 0], [0, 2.17, 0], [0, 0, 2.06]]}, {"site": "Se1", "mean": -2.13, "tensor": [[-2.14, 0, 0], [0, -2.14, 0], [0, 0, -2.1]]}, {"site": "Se2", "mean": -1.94, "tensor": [[-1.87, 0, 0], [0, -1.87, 0], [0, 0, -2.08]]}], "infrared_active_frequencies_cm-1": [44, 148, 172, 179, 273, 278], "permittivity_that_each_adds": [0.08, 0.26, 0.95, 0.29, 0.77, 0.45], "other_optical_frequencies_cm-1": [], "highest_polar_longitudinal_frequency_cm-1": 317}, "structure": {"cell": {"a": 4.262, "c": 6.922}, "sites": [["Mg", "1a", 0, 0, 0], ["Cd", "1b", "1/3", "2/3", 0.4932], ["Se", "1a", 0, 0, 0.6285], ["Se", "1b", "1/3", "2/3", 0.1111]], "relaxed_in": "r²SCAN+rVV10", "starting_structure": "a calculated one from the Open Quantum Materials Database"}, "ground_state": {"method": "r²SCAN+rVV10", "program": "dft", "energy_above_hull_meV_per_atom": 13, "magnetic_order": "none"}, "notes_on_the_results": {"notes": ["Of the 2.80 that the ions add to the mean permittivity, 0.95 comes from the vibration at 172 cm⁻¹ (kinetic energy 62% Se and 38% Cd), 0.77 from that at 273 cm⁻¹ (77% Mg and 23% Se) and 0.45 from that at 278 cm⁻¹ (86% Mg and 14% Se). The lowest vibration that adds 0.1 or more is at 148 cm⁻¹ (50% Se and 45% Cd), and adds 0.26. The polar vibrations' mean frequency, weighted by what each adds and taken over inverse squares, is 199 cm⁻¹. That leaves out those under 148 cm⁻¹, which together add only 0.08.", "The lowest optical vibration's kinetic energy is 61% Se, 24% Cd and 15% Mg, and the highest one's 86% Mg and 14% Se."]}, "run_times": {"this_property": ["r²SCAN+rVV10 finite-difference Γ-point phonons with their ground state (4 atoms, 196 k-points): 18 s on 16 vCPUs (AMD EPYC).", "r²SCAN DFPT permittivity and Born charges with their ground state (4 atoms, 196 k-points, further k-points of its own for the field's response): 46 s on 4 vCPUs (AMD EPYC).", "Together these used 7.9 vCPU-minutes."]}}